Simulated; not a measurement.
{"formula": "SnBr4·5H2O", "space_group": "C2/c", "property": "Mössbauer parameters", "of": {"nucleus": "119Sn"}, "method": {"name": "r²SCAN+rVV10", "program": "dft", "known_error": "In our tests its isomer shifts missed 27 measured ones by 0.12 mm/s on average, and its splittings were typically a quarter off, and too large for tin(II)."}, "notes": ["The parameters are for atoms at rest. Velocities are for the γ ray of 23.87 keV. The splitting has the sign of eQVzz, for the excited level's tabulated quadrupole moment Q of −132 mb (Stone, IAEA, INDC(NDS)-0833, 2021).", "The isomer shift is against CaSnO₃ or SnO₂, from the density at the nucleus by a straight line that is fitted to the measured shifts of 27 sites. How well it ranks similar crystals hasn't been tested.", "Spin–orbit coupling is left out, which can move the gradients at and beside Sn. In our tests it moved some heavy elements' by next to nothing, and Bi's in Bi₂Se₃ by over half.", "The remaining notes are on the crystal's structure and ground state.", "In a crystal of molecules, the gap in r²SCAN+rVV10 was typically 35 to 45% narrower than by G₀W₀ in our tests."], "values": {"sites": {"Sn": {"isomer_shift_mm_per_s": 0.73, "quadrupole_splitting_mm_per_s": 0.32, "Vzz_1e21_V_per_m2": -3.87, "asymmetry": 0.23, "Vzz_axis": "at 86° to its shortest bond (to O)"}}}, "structure": {"cell": {"a": 12.698, "b": 9.997, "c": 8.751, "beta": 105.6}, "sites": [["Sn", "4e", 0, 0.2397, 0.25], ["O", "4e", 0, 0.6924, 0.25], ["O", "8f", 0.075, 0.0724, 0.3894], ["O", "8f", 0.1354, 0.1097, 0.7038], ["H", "8f", 0.0312, 0.3665, 0.8388], ["H", "8f", 0.0917, 0.1885, 0.7172], ["H", "8f", 0.1059, 0.0781, 0.5067], ["H", "8f", 0.1103, -0.0047, 0.8362], ["H", "8f", 0.2108, 0.1406, 0.7378], ["Br", "8f", 0.1205, 0.4048, 0.447], ["Br", "8f", 0.1471, 0.2193, 0.098]], "relaxed_in": "r²SCAN+rVV10", "starting_structure": "a measured one from the Crystallography Open Database"}, "ground_state": {"method": "r²SCAN+rVV10", "program": "dft", "energy_above_hull_meV_per_atom": 0, "magnetic_order": "none"}, "notes_on_the_results": {"notes": ["By Löwdin's projections, Sn's valence shell holds 1.06 s and 1.74 p electrons, of which the p orbital along the axis of Vzz holds 0.62 electrons, and the two across it 0.56 each on average. These counts move charge from anions to cations, so they compare only between sites with like neighbours, and to about 0.03 electron. In our tests an imbalance of under 0.2 electron followed the gradient poorly. In a few test crystals an s electron was worth about +3.6 mm/s of shift, and a p electron −0.4."]}, "run_times": {"this_property": ["r²SCAN+rVV10 single point with electric field gradients (40 atoms, 84 k-points): 14 s on 16 vCPUs (AMD EPYC).", "r²SCAN+rVV10 single point (40 atoms, 84 k-points): 27 s on 16 vCPUs (AMD EPYC).", "Together these used 11 vCPU-minutes."]}}